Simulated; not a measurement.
{"formula": "K2CdPb", "space_group": "Cmcm", "property": "Seebeck coefficient against doping and temperature", "of": {"carriers": "holes"}, "method": {"name": "Boltzmann equation at a constant relaxation time, on HSE06's bands with spin–orbit coupling, as our own script fitted them to its levels and r²SCAN's", "program": "The DFT code and BoltzTraP2 26.3.1", "known_error": "In our tests on 16 doped crystals with gaps under 1 eV in r²SCAN, it missed 66 measured coefficients by 20 μV/K in the median, and nine in ten by under 70."}, "notes": ["BoltzTraP2 interpolated the bands from 418 k-points that symmetry leaves distinct, and misses further points near the edges by about 1 meV.", "The undoped values hang on the gap, and the coefficient above all on the assumption that electrons and holes have the same relaxation time. At 300 K they hold only for a perfect crystal, since a real one's defects can outnumber so few carriers.", "Each mass is that of one parabolic band with as many holes and the same conductivity or Seebeck coefficient. Those are of the holes alone, and count the undoped crystal's own among them.", "The values without an axis are for grains of all orientations side by side.", "While one sign of carrier conducts, the coefficient depends on how the relaxation time changes with energy, and not on its length. The second set of values has scattering in proportion to the density of states, which in doped crystals missed measurements by more, nearly always falling short, and sometimes had the wrong sign.", "The highest power factor is sought among the dopings of 10¹⁷ to 10²¹ per cm³ that give the coefficient the carriers' own sign, and leave the Fermi level within 0.5 eV of the gap.", "Doping only moves the Fermi level in the static crystal's bands, which is crude at 10²¹ per cm³. Phonon drag and polarons are left out, and whether the crystal can be so doped or so heated isn't calculated.", "The remaining notes are on the crystal's structure and ground state.", "A measured crystal that otherwise matches it is reported with a distortion to a lower symmetry, which the calculated one lacks.", "The crystal's relaxation began in space group Ama2 with 8 atoms in the primitive cell, and ended within 0.03 Å of the higher symmetry of space group Cmcm.", "The ground state's two gaps alone don't show whether spin–orbit coupling has inverted the bands.", "Without spin–orbit coupling, the gap in r²SCAN of a compound of Pb, Bi or Po can be far wider than the real one, as it is in PbTe and Bi₂Te₃."], "caution": "Some of these results are doubtful; see the notes after them.", "values": {"net_doping_per_cm3": [1e+18, 1e+19, 1e+20, 1e+21], "seebeck_coefficient_microvolt_per_K": {"300 K": [609, 415, 223, 75], "600 K": [-40, 268, 306, 131], "900 K": [-99, -55, 231, 163]}, "seebeck_coefficient_with_scattering_by_density_of_states_microvolt_per_K": {"300 K": [531, 354, 165, 18], "600 K": [-293, -114, 236, 98], "900 K": [-233, -226, -18, 142]}, "seebeck_coefficient_by_axis_microvolt_per_K": {"a": {"300 K": [619, 426, 232, 88], "600 K": [90, 346, 317, 137], "900 K": [66, 110, 291, 163]}, "b": {"300 K": [600, 404, 212, 51], "600 K": [257, 398, 288, 109], "900 K": [180, 215, 302, 155]}, "c": {"300 K": [611, 422, 230, 87], "600 K": [-200, 133, 314, 143], "900 K": [-216, -185, 147, 170]}}, "conductivity_over_relaxation_time_1e18_per_ohm_m_s": {"300 K": [0.039, 0.39, 3.7, 26], "600 K": [0.35, 0.41, 2.7, 21], "900 K": [2.0, 1.9, 2.7, 18]}, "conductivity_over_relaxation_time_by_axis_1e18_per_ohm_m_s": {"a": {"300 K": [0.03, 0.3, 2.9, 22], "600 K": [0.23, 0.32, 2.2, 19], "900 K": [1.1, 1.1, 2.1, 16]}, "b": {"300 K": [0.047, 0.47, 4.4, 26], "600 K": [0.22, 0.37, 2.8, 20], "900 K": [0.96, 1.0, 2.3, 17]}, "c": {"300 K": [0.04, 0.39, 3.8, 28], "600 K": [0.59, 0.55, 2.9, 25], "900 K": [3.9, 3.6, 3.5, 22]}}, "undoped_seebeck_coefficient_microvolt_per_K": {"300 K": -17, "600 K": -83, "900 K": -103}, "undoped_seebeck_coefficient_with_scattering_by_density_of_states_microvolt_per_K": {"300 K": -496, "600 K": -302, "900 K": -234}, "undoped_seebeck_coefficient_by_axis_microvolt_per_K": {"a": {"300 K": 24, "600 K": 46, "900 K": 62}, "b": {"300 K": 415, "600 K": 221, "900 K": 176}, "c": {"300 K": -259, "600 K": -232, "900 K": -218}}, "undoped_conductivity_over_relaxation_time_1e18_per_ohm_m_s": {"300 K": 0.0039, "600 K": 0.35, "900 K": 2.0}, "undoped_conductivity_over_relaxation_time_by_axis_1e18_per_ohm_m_s": {"a": {"300 K": 0.0029, "600 K": 0.23, "900 K": 1.1}, "b": {"300 K": 0.003, "600 K": 0.21, "900 K": 0.96}, "c": {"300 K": 0.0059, "600 K": 0.62, "900 K": 3.9}}, "undoped_carriers_of_each_sign_per_cm3": {"300 K": 4.5e+16, "600 K": 4.7e+18, "900 K": 2.9e+19}, "fermi_level_below_the_valence_band_top_eV": {"300 K": [-0.12, -0.06, 0.0, 0.11], "600 K": [-0.22, -0.18, -0.07, 0.08], "900 K": [-0.25, -0.24, -0.15, 0.05]}, "conductivity_mass_in_electron_masses": {"300 K": [0.73, 0.73, 0.76, 1.1], "600 K": [1.0, 1.0, 1.1, 1.3], "900 K": [1.3, 1.3, 1.3, 1.5]}, "seebeck_mass_in_electron_masses": {"300 K": [2.5, 2.5, 2.5, 2.6], "600 K": [2.6, 2.6, 2.6, 2.5], "900 K": [2.4, 2.4, 2.4, 2.3]}, "highest_power_factor_over_relaxation_time_1e10_W_per_m_K2_s": {"300 K": 21, "600 K": 39, "900 K": 49}, "doping_at_that_power_factor_per_cm3": {"300 K": 2e+20, "600 K": 6e+20, "900 K": 9e+20}, "seebeck_coefficient_at_that_power_factor_microvolt_per_K": {"300 K": 159, "600 K": 172, "900 K": 175}, "gap_of_these_bands_eV": 0.36}, "structure": {"cell": {"a": 11.027, "b": 8.646, "c": 6.504}, "sites": [["K", "8g", 0.1736, 0.354, 0.25], ["Cd", "4a", 0, 0, 0], ["Pb", "4c", 0, 0.7285, 0.25]], "relaxed_in": "r²SCAN", "starting_structure": "a measured one from the Crystallography Open Database"}, "ground_state": {"method": "r²SCAN", "program": "dft", "energy_above_hull_meV_per_atom": 0, "magnetic_order": "none"}, "notes_on_the_results": {"notes": ["The bands are r²SCAN's, corrected by a fit to HSE06's own levels at 38 k-points. Near the edges the fit misses a point that is left out of it by about 7 meV, on average.", "The bands have a gap of 0.36 eV, against a gap of 0.25 eV in r²SCAN with spin–orbit coupling.", "Within 0.3 eV of their top, the valence bands have maxima at a point near k = (0, 0.33, 0.3) (4 valleys) and at the zone-boundary point k = (1, 0, 0) (one valley, 0.01 eV lower). Here k is in the reciprocal axes of the conventional cell. Valleys with a barrier of under 15 meV between them count as one.", "The undoped crystal's own electrons and holes change the coefficient by 10 μV/K or more up to 10¹⁹ per cm³ at 600 K and up to 10²⁰ at 900 K, and the second set's often at heavier doping and lower temperature too. Those values, of which some even have their sign reversed, hang on the gap, and on giving electrons and holes the same relaxation time."]}, "run_times": {"this_property": ["r²SCAN+SOC single point with band energies, 8 runs (8 atoms, 72 k-points): from 11 s (bands at 6 k-points) to 55 s (bands at 108 k-points) on 16 vCPUs (Intel Xeon), summing to 3.8 min.", "Gaussian-process model of a hybrid's correction to the bands, 3 runs: 1 to 2 s each on 4 vCPUs (AMD EPYC), summing to 4 s.", "HSE06+SOC single point with band energies, 2 runs (8 atoms, 3×3×3 k-mesh, light settings): 1.8 min (bands at 12 k-points) and 2.4 min (bands at 18 k-points) on 16 vCPUs (Intel Xeon).", "BoltzTraP2, band interpolation and Boltzmann transport (8 atoms, 7 bands, 418 irreducible k-points): 12 s on 4 vCPUs (AMD EPYC).", "BoltzTraP2, band interpolation and search for valleys (8 atoms, 7 bands, 418 irreducible k-points): 10 s on 4 vCPUs (AMD EPYC).", "Together these used 2.2 vCPU-hours."]}}